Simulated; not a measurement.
{"formula": "NiRh", "space_group": "C2/m", "property": "Bader charges", "method": {"name": "r²SCAN, with Bader's analysis of the density", "program": "our DFT code", "known_error": "In our tests on over 100 crystals, our DFT code's and VASP's mean charges of an element differed by 0.01 e in the median, and by about 0.3 e at most, in perchlorates, where our DFT code's match a calculation with all the electrons."}, "notes": ["A Bader charge is not an oxidation state: in a salt it's usually smaller, and in an alloy it also counts how the atoms share the space.", "Our own script averages the atoms' charges, and gives any maximum of the density on a bond between two like atoms of a non-metal or metalloid to those atoms.", "Electrons between the atoms, as in an electride, count as an atom's unless the density has a maximum there.", "The remaining notes are on the crystal's structure and ground state.", "r²SCAN can give a metal moments that are too large, or that the real one lacks, and can choose the wrong order."], "caution": "The crystal's structure or ground state is in some doubt; see the notes after the results.", "structure": {"cell": {"a": 8.644, "b": 2.622, "c": 4.457, "beta": 100.55}, "sites": [["Ni", "4i", 0.1275, 0, 0.3781], ["Rh", "4i", 0.377, 0, 0.1339]], "relaxed_in": "r²SCAN", "starting_structure": "a calculated one from the Alexandria database"}, "values": {"mean_charges_e": {"Ni": 0.17, "Rh": -0.17}, "mean_basin_volumes_Å3": {"Ni": 10.6, "Rh": 14.3}}, "ground_state": {"method": "r²SCAN", "program": "our DFT code", "energy_above_hull_meV_per_atom": 33, "magnetic_order": "ferromagnetic"}, "notes_on_the_results": {"notes": ["The remaining notes are on the crystal's structure and ground state.", "The ground state leaves out spin–orbit coupling, which is strong on Rh, and can change or remove the moments, and with them the order and any gap."]}, "run_times": {"this_property": ["Our DFT code, r²SCAN single point with Bader charges (4 atoms, 4,320 k-points, spin-polarised): 38 s on 16 vCPUs (AMD EPYC)."]}}